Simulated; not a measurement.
{"formula": "CaIn2As2O7", "space_group": "R32", "property": "second-order optical susceptibility", "method": {"name": "r²SCAN perturbation theory to third order, for the electrons at low frequency with the ions held", "program": "The DFT code, with our own scripts for the figures over directions", "known_error": "In our tests on 17 crystals with gaps over 1.5 eV in r²SCAN, a main entry was typically 15% from the one measured with infrared light and at worst 3 times it, in NaNO₂, and small entries were far rougher."}, "notes": ["The response has local fields but no excitons, and keeps r²SCAN's own gap, which is about 3.3 eV on its k-mesh, though a mesh can miss the band edges.", "d is half of χ⁽²⁾, in Voigt's notation with x along a and z along c. Symmetry, and Kleinman's at low frequency, gives the entries that aren't listed, and all change sign in the inverted crystal.", "A powder's d is Kurtz and Perry's root mean square over orientations, which ignores phase matching. The largest d is a size, without its sign.", "Miller's ratio is the powder's d over the cube of the mean linear susceptibility.", "The remaining notes are on the crystal's structure and ground state.", "The gap in r²SCAN is typically 20 to 30% too narrow, by our tests."], "caution": "Some of these results are doubtful; see the notes after them.", "structure": {"cell": {"a": 5.402, "c": 24.955}, "sites": [["Ca", "3a", 0, 0, 0], ["In", "6c", 0, 0, 0.4215], ["As", "6c", 0, 0, 0.2394], ["O", "3b", 0, 0, 0.5], ["O", "18f", -0.0022, 0.2864, 0.2748]], "relaxed_in": "r²SCAN", "starting_structure": "a guess, made by putting other elements into a known structure and scaling its cell"}, "values": {"powder_d_pm_per_V": 1.99, "largest_d_with_pump_and_harmonic_polarised_alike_pm_per_V": 2.89, "light_polarised_for_that_d": "along a", "d_pm_per_V": {"d11": 2.89}, "refractive_indices_for_light_polarised": {"across c": 1.841, "along c": 1.733}, "miller_ratio_pm_per_V": 0.172}, "ground_state": {"method": "r²SCAN", "program": "dft", "energy_above_hull_meV_per_atom": 154, "magnetic_order": "none"}, "notes_on_the_results": {"notes": ["A vibration at Γ is imaginary, at 51i cm⁻¹, so in r²SCAN the crystal would distort, unless zero-point motion or heat holds it. The values are for the structure as it stands."]}, "run_times": {"this_property": ["r²SCAN DFPT Raman tensors and χ⁽²⁾ with their ground state (12 atoms, 3×3×3 k-mesh, 4×4×4 k-mesh for the density and further k-points of its own for the field's response): 35 s on 16 vCPUs (AMD EPYC)."]}}